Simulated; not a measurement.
{"material": "amorphous SiO₂/largely crystalline HfO₂ with an oxide layer of 50% Sc and 50% V", "family": "dipole layers between amorphous silica and largely crystalline hafnia", "design": {"dopant": "Sc", "codopant": "V", "share": 50}, "added_cations_1e14_per_cm2": {"Sc": 3.63, "V": 3.63}, "method": "Learned potentials made this structure. NEP89 quenched the two films, and PET-MAD relaxed them, and then, with every mass set to 25 u, melted the middle of the stack at 5000 K, held it at 3200 K for 4.5 ps, cooled it to 1400 K in 9 ps and then to 100 K, and relaxed it. r²SCAN at 500 eV (PAW, Γ point, dipole correction) then relaxed it for up to 12 steps, towards 0.12 eV/Å. Atoms tagged 0 stayed where the potentials put them, and those tagged 2 moved as one body. The undoped stacks' and crystalline oxides' values were calculated beforehand in the DFT code, with the same PAW files. A threshold shift is the vacuum step of a blank, which is the same stack with a layer of HfO₂, less this stack's.", "check_against_measurements": "This method missed its check: for six elements, differences between mean shifts were 0.32 V off, where 0.25 was allowed and predicting no change gives 0.44. That supports a large change's direction, and not its size. The other quantities are unchecked. Measured with Sc alone, in other stacks: −0.05 V for a whole film of its oxide, with fixed charge taken out (Adachi et al., ECS Transactions 11(4), 157, 2007). No measured shift was compared for V.", "limits": "There is no silicon channel, gate metal or fixed charge, and the layer was put at the interface by hand. The potentials have no explicit long-range electrostatics. PET-MAD's energies favour large dipoles more than r²SCAN's do, so it probably exaggerates differences between layers. The slab's free faces can set its gap. The melt's height is fixed by an assumed volume for each oxide, which the added thickness mostly repeats.", "note": "This is one small glass. Its step scatters from glass to glass by 0.6 to 1.2 V, depending on the layer, so only the mean of many is a prediction. A state's shares are as the DFT code divides it among the atoms, and another division would give other shares.", "zero_of_the_shifts": "The blank only adds HfO₂ to HfO₂, which should shift nothing, yet its vacuum step lies 0.26 ± 0.05 V from that of the stack with no layer, for an unknown cause. So the zero of these shifts is unsure by about that much, and those from the blank were mostly more negative than the measured ones. This layer's mean shift is negative from the blank and positive from the stack with no layer, so the calculation doesn't show which way it moves a threshold.", "threshold_shift_of_all_cells_V": {"mean": -0.174, "standard_error": 0.071, "cells": 126, "mean_from_the_stack_with_no_layer": 0.092}, "r2SCAN": {"vacuum_step_hafnia_less_silica_eV": -0.986, "slab_gap_eV": 2.307, "highest_filled_state_shares": {"O": 0.96, "Si": 0.0, "Hf": 0.04, "V": 0.0, "Sc": 0.0}, "lowest_empty_state_shares": {"O": 0.23, "Si": 0.01, "Hf": 0.0, "V": 0.74, "Sc": 0.01}, "threshold_shift_V": -0.659, "largest_force_left_eV_per_angstrom": 0.093, "dopants": {"Sc": {"effective_coordination_number": 5.27, "oxygen_bond_angstrom": 2.089, "share_of_its_oxygens_on_Si": 0.22, "share_of_its_oxygens_on_Hf": 0.56}, "V": {"effective_coordination_number": 3.81, "oxygen_bond_angstrom": 1.712, "share_of_its_oxygens_on_Si": 0.31, "share_of_its_oxygens_on_Hf": 0.31}}, "Si_O_Si_bridges": 44, "oxygens_on_one_Si": 8, "O_O_bonds": 0}, "structure_from_the_learned_potentials": {"cell_angstrom": [10.5, 10.5, 29.0], "elements": "O Si Si O O Si Si O O Si O O Si O O O O O Si O O O O O O O O O Si O O Si O O O Si Si O O O Si O O O Si O O Si O O Si Si Si O Si O O O O Si O O Si Si Si O Si Si O O O O O O Hf O Hf Hf O O O O Hf Hf O Hf O O O O O O Hf Hf O O Hf Hf O O Hf O O Hf Hf O O O O Hf Hf O O Hf O O Hf O O O O O Hf O O Hf O Hf O Hf O O O O Hf O O O Hf O O O O Hf V O O O O O Sc O O V O O O V O O V O Sc Sc O Sc O O", "tags": "011101000001011010001111010101010000000011110111101000111001010111011001112211222121221112221211221122122221111211211122121212111222221211221121111111111111111111111111", "positions_angstrom": [[0.079, 10.281, 7.508], [6.893, 0.902, 11.149], [7.902, 5.438, 10.415], [0.918, 3.809, 9.697], [1.404, 2.57, 7.304], [6.5, 2.964, 9.001], [5.028, 10.358, 6.872], [2.867, 2.865, 5.194], [10.083, 4.404, 7.528], [9.795, 4.608, 5.916], [2.537, 8.238, 8.276], [7.235, 1.708, 9.774], [1.362, 2.436, 5.683], [0.573, 1.259, 12.235], [3.884, 0.409, 10.484], [9.0, 10.304, 5.349], [8.43, 8.358, 11.568], [5.268, 10.115, 8.452], [1.043, 3.939, 8.104], [8.203, 4.44, 5.565], [8.462, 9.287, 9.022], [6.848, 5.464, 11.669], [2.294, 8.186, 16.967], [2.003, 6.781, 10.161], [4.459, 1.349, 6.569], [9.8, 7.917, 16.138], [0.972, 0.906, 5.292], [8.025, 6.817, 9.568], [0.024, 10.211, 5.871], [1.645, 2.317, 14.381], [4.045, 9.175, 6.339], [4.335, 1.904, 11.001], [6.815, 3.069, 7.348], [0.403, 8.743, 5.349], [2.076, 5.134, 7.709], [9.358, 0.05, 8.56], [3.682, 5.298, 7.931], [0.218, 3.483, 5.156], [10.279, 6.094, 5.466], [7.656, 1.917, 5.23], [3.614, 6.758, 10.435], [9.474, 9.174, 13.768], [9.472, 5.304, 10.897], [9.366, 2.866, 11.103], [0.621, 7.326, 6.09], [4.135, 5.554, 9.46], [5.703, 1.714, 11.921], [4.894, 9.723, 9.98], [6.279, 9.937, 10.822], [2.228, 7.192, 5.879], [10.359, 9.021, 15.147], [4.264, 2.882, 6.04], [7.805, 0.562, 6.094], [8.265, 0.832, 7.639], [9.743, 1.328, 11.318], [4.953, 2.769, 9.684], [7.256, 4.308, 9.48], [6.435, 10.212, 6.09], [4.238, 3.925, 7.298], [10.471, 4.042, 11.01], [4.31, 6.599, 7.178], [0.015, 8.182, 10.014], [3.308, 7.849, 6.888], [1.633, 2.456, 12.779], [1.172, 7.643, 9.009], [10.026, 0.697, 9.867], [7.058, 3.302, 5.777], [8.881, 8.117, 10.039], [0.954, 3.882, 12.286], [5.545, 3.432, 5.161], [0.199, 7.421, 7.674], [8.327, 0.711, 11.983], [9.814, 5.677, 18.225], [1.397, 8.877, 14.576], [4.291, 3.802, 22.318], [0.409, 3.805, 23.793], [5.929, 9.077, 19.626], [5.967, 5.566, 16.358], [5.706, 5.557, 21.836], [3.177, 5.552, 22.03], [2.851, 0.301, 23.841], [2.472, 0.299, 16.463], [6.955, 2.051, 23.419], [0.723, 5.686, 19.676], [8.428, 5.552, 22.031], [6.956, 9.051, 23.419], [9.775, 0.41, 20.179], [1.844, 7.532, 19.542], [8.757, 3.613, 16.385], [8.1, 7.301, 23.842], [5.66, 3.805, 23.791], [5.704, 2.055, 21.833], [3.281, 3.77, 18.671], [1.706, 9.05, 23.42], [7.159, 3.889, 20.033], [7.306, 5.369, 17.962], [1.706, 5.551, 23.421], [4.292, 7.302, 22.32], [9.911, 7.283, 20.255], [9.864, 3.756, 20.105], [1.705, 2.051, 23.419], [0.41, 0.305, 23.792], [4.584, 0.324, 20.192], [9.543, 3.802, 22.319], [9.542, 7.304, 22.319], [0.409, 7.307, 23.795], [0.455, 2.056, 21.835], [9.966, 1.915, 18.025], [1.761, 0.183, 19.513], [8.579, 7.36, 17.755], [6.097, 5.594, 19.748], [3.178, 9.051, 22.031], [7.384, 2.24, 18.22], [8.629, 3.865, 18.502], [8.101, 0.301, 23.841], [1.839, 3.772, 20.047], [8.445, 0.361, 18.31], [4.594, 3.807, 20.244], [2.85, 7.299, 23.843], [3.177, 2.054, 22.03], [7.133, 7.358, 19.535], [8.427, 9.053, 22.031], [3.49, 7.113, 18.257], [2.852, 3.801, 23.844], [7.235, 7.128, 16.221], [9.541, 0.303, 22.318], [2.003, 2.33, 17.926], [5.974, 2.11, 19.744], [7.084, 0.29, 19.811], [4.291, 0.303, 22.318], [5.659, 0.306, 23.791], [0.457, 5.557, 21.836], [8.428, 2.053, 22.029], [5.659, 7.305, 23.794], [0.492, 9.041, 19.786], [0.456, 9.055, 21.835], [4.692, 7.086, 16.528], [7.725, 0.814, 16.294], [6.956, 5.551, 23.42], [5.706, 9.055, 21.836], [4.593, 7.237, 20.056], [4.573, 2.132, 18.286], [8.102, 3.801, 23.843], [0.688, 2.011, 19.665], [2.668, 9.241, 15.717], [7.814, 2.302, 14.293], [4.026, 6.237, 11.924], [4.21, 9.241, 15.1], [6.027, 3.515, 16.039], [7.086, 9.33, 14.46], [5.946, 8.719, 16.173], [8.357, 6.737, 13.751], [4.773, 5.265, 18.159], [7.959, 8.169, 13.258], [9.617, 9.12, 18.346], [6.086, 7.772, 12.791], [10.213, 0.118, 15.636], [7.479, 2.608, 15.922], [4.347, 8.214, 10.222], [7.141, 9.215, 17.792], [5.624, 6.192, 12.705], [3.081, 2.409, 11.927], [1.006, 1.674, 16.197], [3.437, 0.462, 18.449], [5.573, 5.552, 14.251], [8.385, 0.364, 14.444], [4.508, 9.169, 18.144], [2.236, 5.468, 18.171]]}, "structure_after_r2SCAN": {"cell_angstrom": [10.5, 10.5, 29.0], "elements": "O Si Si O O Si Si O O Si O O Si O O O O O Si O O O O O O O O O Si O O Si O O O Si Si O O O Si O O O Si O O Si O O Si Si Si O Si O O O O Si O O Si Si Si O Si Si O O O O O O Hf O Hf Hf O O O O Hf Hf O Hf O O O O O O Hf Hf O O Hf Hf O O Hf O O Hf Hf O O O O Hf Hf O O Hf O O Hf O O O O O Hf O O Hf O Hf O Hf O O O O Hf O O O Hf O O O O Hf V O O O O O Sc O O V O O O V O O V O Sc Sc O Sc O O", "tags": "011101000001011010001111010101010000000011110111101000111001010111011001112211222121221112221211221122122221111211211122121212111222221211221121111111111111111111111111", "positions_angstrom": [[0.079, 10.281, 7.508], [6.962, 0.933, 11.152], [7.974, 5.478, 10.381], [0.972, 3.825, 9.691], [1.404, 2.57, 7.304], [6.577, 2.986, 9.001], [5.028, 10.358, 6.872], [2.867, 2.865, 5.194], [10.083, 4.404, 7.528], [9.795, 4.608, 5.916], [2.537, 8.238, 8.276], [7.312, 1.737, 9.778], [1.362, 2.436, 5.683], [0.632, 1.388, 12.216], [3.954, 0.444, 10.494], [9.0, 10.304, 5.349], [8.566, 8.459, 11.518], [5.268, 10.115, 8.452], [1.043, 3.939, 8.104], [8.203, 4.44, 5.565], [8.468, 9.292, 8.992], [6.956, 5.558, 11.642], [2.969, 8.455, 16.733], [2.045, 6.816, 10.189], [4.459, 1.349, 6.569], [10.465, 8.103, 15.929], [0.972, 0.906, 5.292], [8.074, 6.85, 9.527], [0.024, 10.211, 5.871], [1.937, 2.487, 14.259], [4.045, 9.175, 6.339], [4.418, 1.946, 10.962], [6.815, 3.069, 7.348], [0.403, 8.743, 5.349], [2.076, 5.134, 7.709], [9.358, 0.05, 8.56], [3.682, 5.298, 7.931], [0.218, 3.483, 5.156], [10.279, 6.094, 5.466], [7.656, 1.917, 5.23], [3.668, 6.79, 10.451], [9.936, 9.29, 13.601], [9.549, 5.385, 10.858], [9.427, 2.944, 11.044], [0.621, 7.326, 6.09], [4.137, 5.571, 9.462], [5.769, 1.752, 11.907], [4.949, 9.75, 9.991], [6.347, 9.972, 10.809], [2.228, 7.192, 5.879], [10.942, 9.226, 14.914], [4.264, 2.882, 6.04], [7.805, 0.562, 6.094], [8.265, 0.832, 7.639], [9.81, 1.412, 11.268], [5.039, 2.804, 9.659], [7.352, 4.329, 9.456], [6.435, 10.212, 6.09], [4.238, 3.925, 7.298], [10.531, 4.12, 10.99], [4.31, 6.599, 7.178], [0.063, 8.229, 9.982], [3.308, 7.849, 6.888], [1.749, 2.582, 12.685], [1.201, 7.636, 9.008], [10.06, 0.719, 9.843], [7.058, 3.302, 5.777], [8.936, 8.137, 9.994], [1.023, 3.995, 12.249], [5.545, 3.432, 5.161], [0.199, 7.421, 7.674], [8.419, 0.777, 11.952], [10.556, 5.997, 18.035], [1.98, 9.166, 14.333], [5.11, 4.149, 22.102], [1.228, 4.152, 23.576], [6.685, 9.409, 19.431], [6.634, 5.899, 16.176], [6.525, 5.904, 21.619], [3.996, 5.899, 21.814], [3.67, 0.648, 23.624], [3.043, 0.562, 16.315], [7.774, 2.398, 23.202], [1.482, 6.024, 19.461], [9.247, 5.899, 21.814], [7.774, 9.397, 23.202], [10.556, 0.736, 19.964], [2.607, 7.888, 19.319], [9.528, 3.865, 16.188], [8.919, 7.647, 23.626], [6.479, 4.152, 23.574], [6.523, 2.402, 21.616], [4.026, 4.095, 18.47], [2.525, 9.396, 23.203], [7.945, 4.223, 19.831], [8.053, 5.687, 17.754], [2.524, 5.898, 23.204], [5.111, 7.649, 22.103], [10.696, 7.624, 20.039], [10.656, 4.077, 19.865], [2.524, 2.398, 23.202], [1.229, 0.652, 23.575], [5.359, 0.657, 19.956], [10.362, 4.149, 22.102], [10.361, 7.65, 22.102], [1.228, 7.653, 23.578], [1.274, 2.403, 21.618], [10.713, 2.161, 17.807], [2.532, 0.519, 19.308], [9.286, 7.667, 17.566], [6.862, 5.917, 19.542], [3.997, 9.398, 21.814], [8.139, 2.564, 18.016], [9.375, 4.206, 18.292], [8.92, 0.648, 23.624], [2.638, 4.093, 19.872], [9.179, 0.647, 18.116], [5.385, 4.153, 20.017], [3.669, 7.646, 23.626], [3.996, 2.4, 21.813], [7.899, 7.678, 19.365], [9.246, 9.399, 21.814], [4.212, 7.446, 18.05], [3.67, 4.148, 23.627], [7.846, 7.481, 16.105], [10.36, 0.65, 22.101], [2.724, 2.67, 17.73], [6.734, 2.438, 19.525], [7.857, 0.623, 19.633], [5.11, 0.65, 22.101], [6.478, 0.653, 23.575], [1.275, 5.903, 21.619], [9.246, 2.4, 21.812], [6.478, 7.652, 23.577], [1.25, 9.385, 19.565], [1.275, 9.402, 21.618], [5.33, 7.404, 16.294], [8.332, 1.099, 16.127], [7.775, 5.898, 23.203], [6.525, 9.402, 21.619], [5.363, 7.587, 19.837], [5.317, 2.459, 18.073], [8.92, 4.148, 23.626], [1.46, 2.345, 19.46], [3.258, 9.539, 15.492], [8.502, 2.547, 14.119], [4.164, 6.357, 11.941], [4.803, 9.581, 14.914], [6.792, 3.841, 15.887], [7.565, 9.59, 14.345], [6.523, 9.063, 16.079], [8.676, 6.864, 13.714], [5.513, 5.611, 17.952], [8.338, 8.329, 13.241], [10.371, 9.432, 18.121], [6.376, 7.896, 12.842], [10.751, 0.292, 15.45], [8.205, 2.9, 15.756], [4.394, 8.245, 10.197], [7.872, 9.532, 17.639], [5.796, 6.366, 12.69], [3.147, 2.519, 11.791], [1.537, 1.897, 16.117], [4.174, 0.795, 18.21], [5.846, 5.67, 14.2], [8.94, 0.58, 14.298], [5.251, 9.496, 17.913], [2.978, 5.796, 17.987]]}, "run_times": ["melt and quench of 2 cells with the learned potential PET-MAD, 64 runs (168 atoms): 1,994 to 5,073 s each on 4 vCPUs (AMD EPYC, Intel Xeon).", "r²SCAN relaxation, 128 runs (168 atoms): 128 to 999 s each on 16 vCPUs (AMD EPYC, Intel Xeon).", "HSE06 single point, 4 runs (168 atoms): 721 to 1,553 s each on 16 vCPUs (AMD EPYC, Intel Xeon)."]}